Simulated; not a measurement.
{"formula": "MnN", "space_group": "P6_3/mmc", "property": "plasma frequency and Fermi velocity", "method": {"name": "r²SCAN", "program": "The DFT code and BoltzTraP2 26.3.1", "known_error": "In our tests on 28 metals, its plasma frequencies missed the measured ones by 13% in the median and were mostly too high, most of all in the magnets Fe and FeSn, at 1.7 and 2.6 times the measured."}, "notes": ["BoltzTraP2 interpolated the bands from 2434 irreducible k-points. The sums over the Fermi surface are at 300 K, without spin–orbit coupling. The plasma frequency is Drude's, unscreened. All electrons are taken to have one mean free path λ, which isn't calculated. Correlations that make electrons heavier are left out.", "These are the figures of the magnetic order that is given, and can change much with that order.", "The remaining notes are on the crystal's structure and ground state.", "r²SCAN can give a metal moments that are too large, or that the real one lacks, and can choose the wrong order.", "r²SCAN's large moments on Mn made several metals' volumes over 5% too large in our tests."], "structure": {"cell": {"a": 3.511, "c": 4.021}, "sites": [["Mn", "2c", "1/3", "2/3", 0.25], ["N", "2d", "1/3", "2/3", 0.75]], "relaxed_in": "r²SCAN", "starting_structure": "a calculated one from the Alexandria database"}, "values": {"plasma_frequency_eV": 4.5, "rms_fermi_velocity_1e5_m_per_s": 5.72, "resistivity_times_mean_free_path_1e-16_ohm_m2": 14.2, "lowest_plasma_frequency_eV": 3.36, "highest_plasma_frequency_eV": 6.18, "resistivity_times_mean_free_path_along_best_axis_1e-16_ohm_m2": 8.75, "resistivity_times_mean_free_path_along_worst_axis_1e-16_ohm_m2": 20.7}, "ground_state": {"method": "r²SCAN", "program": "dft", "energy_above_hull_meV_per_atom": 11, "magnetic_order": "antiferromagnetic"}, "notes_on_the_results": {"notes": ["The plasma frequency is 3.36 eV in the ab plane and 6.18 along c, with a root mean square of 4.50. On their own k-mesh, these sums have 0.25 states per eV and atom at the Fermi level.", "The resistivity times λ is 20.7 × 10⁻¹⁶ Ω m² in the ab plane and 8.75 along c, with a harmonic mean of 14.2.", "The remaining notes are on the crystal's structure and ground state.", "The crystal's relaxation began in space group Fddd with 8 atoms in the primitive cell, and ended within 0.03 Å of the higher symmetry of space group P6_3/mmc.", "The crystal lies 11 meV per atom above another structure of this formula, one from the Materials Project in space group Fm-3m."]}, "run_times": {"this_property": ["r²SCAN single point with band energies, 4 runs (4 atoms, 5,320 k-points, spin-polarised): from 2.9 min (bands at 859 k-points) to 6.5 min (bands at 1,217 k-points) on 4 vCPUs (Intel Xeon), summing to 16 min.", "BoltzTraP2, band interpolation and Boltzmann transport, 2 runs (4 atoms, 6 bands): 39 s (859 irreducible k-points) and 1.8 min (2,434 irreducible k-points) on 4 vCPUs (AMD EPYC).", "Together these used 72 vCPU-minutes."]}}